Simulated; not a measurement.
{"formula": "La3Pd4Sn6", "space_group": "Pnma", "property": "Mössbauer parameters", "of": {"nucleus": "119Sn"}, "method": {"name": "r²SCAN", "program": "dft", "known_error": "In our tests its isomer shifts missed 27 measured ones by 0.12 mm/s on average, and its splittings were typically a quarter off, and too large for tin(II)."}, "notes": ["The parameters are for atoms at rest. Velocities are for the γ ray of 23.87 keV. The splitting has the sign of eQVzz, for the excited level's tabulated quadrupole moment Q of −132 mb (Stone, IAEA, INDC(NDS)-0833, 2021). A site's number counts its element's sites in the structure's order.", "The isomer shift is against CaSnO₃ or SnO₂, from the density at the nucleus by a straight line that is fitted to the measured shifts of 27 sites. How well it ranks similar crystals hasn't been tested.", "Spin–orbit coupling is left out, which can move the gradients at and beside Sn. In our tests it moved some heavy elements' by next to nothing, and Bi's in Bi₂Se₃ by over half."], "values": {"sites": {"Sn1": {"isomer_shift_mm_per_s": 1.83, "quadrupole_splitting_mm_per_s": 1.32, "Vzz_1e21_V_per_m2": -15.5, "asymmetry": 0.4, "Vzz_axis": "at 53° to its shortest bond (to Pd)"}, "Sn2": {"isomer_shift_mm_per_s": 1.99, "quadrupole_splitting_mm_per_s": -1.17, "Vzz_1e21_V_per_m2": 14.1, "asymmetry": 0.08, "Vzz_axis": "along b"}, "Sn3": {"isomer_shift_mm_per_s": 1.76, "quadrupole_splitting_mm_per_s": -0.19, "Vzz_1e21_V_per_m2": 2.17, "asymmetry": 0.63, "Vzz_axis": "at 78° to its shortest bond (to Pd)"}, "Sn4": {"isomer_shift_mm_per_s": 1.92, "quadrupole_splitting_mm_per_s": -1.39, "Vzz_1e21_V_per_m2": 16.6, "asymmetry": 0.28, "Vzz_axis": "at 83° to its shortest bond (to Pd)"}, "Sn5": {"isomer_shift_mm_per_s": 1.84, "quadrupole_splitting_mm_per_s": 1.37, "Vzz_1e21_V_per_m2": -16.4, "asymmetry": 0.21, "Vzz_axis": "at 53° to its shortest bond (to Pd)"}, "Sn6": {"isomer_shift_mm_per_s": 1.98, "quadrupole_splitting_mm_per_s": -1.4, "Vzz_1e21_V_per_m2": 16.6, "asymmetry": 0.34, "Vzz_axis": "at 86° to its shortest bond (to Pd)"}}, "mean_isomer_shift_mm_per_s": 1.89}, "structure": {"cell": {"a": 17.005, "b": 4.666, "c": 15.724}, "sites": [["La", "4c", 0.1173, 0.25, 0.2481], ["La", "4c", 0.1489, 0.25, 0.9824], ["La", "4c", 0.3587, 0.25, 0.117], ["Pd", "4c", 0.2094, 0.25, 0.4721], ["Pd", "4c", 0.2166, 0.25, 0.7666], ["Pd", "4c", 0.4529, 0.25, 0.5997], ["Pd", "4c", 0.4876, 0.25, 0.8803], ["Sn", "4c", 0.0529, 0.25, 0.4616], ["Sn", "4c", 0.0562, 0.25, 0.769], ["Sn", "4c", 0.2931, 0.25, 0.6195], ["Sn", "4c", 0.3121, 0.25, 0.3352], ["Sn", "4c", 0.3282, 0.25, 0.8939], ["Sn", "4c", 0.4746, 0.25, 0.4166]], "relaxed_in": "r²SCAN", "starting_structure": "a calculated one from the Materials Project"}, "ground_state": {"method": "r²SCAN", "program": "dft", "energy_above_hull_meV_per_atom": 0, "magnetic_order": "none"}, "notes_on_the_results": {"notes": ["At Sn3, a coarser mesh of k-points changes the quadrupole splitting by 0.02 mm/s.", "By Löwdin's projections, Sn4's valence shell holds 1.39 s and 2.71 p electrons, of which the p orbital along the axis of Vzz holds 0.79 electrons, and the two across it 0.96 each on average; Sn5's valence shell holds 1.38 s and 2.81 p electrons, of which the p orbital along the axis of Vzz holds 1.08 electrons, and the two across it 0.87 each on average; Sn6's valence shell holds 1.39 s and 2.73 p electrons, of which the p orbital along the axis of Vzz holds 0.81 electrons, and the two across it 0.96 each on average. These counts move charge from anions to cations, so they compare only between sites with like neighbours, and to about 0.03 electron. In our tests such counts followed large changes of a gradient, but not always those of about 10%. In a few test crystals an s electron was worth about +3.6 mm/s of shift, and a p electron −0.4."]}, "run_times": {"this_property": ["r²SCAN single point with electric field gradients, 2 runs (52 atoms): 84 s (60 k-points) and 2.6 min (108 k-points) on 16 vCPUs (AMD EPYC).", "r²SCAN single point (52 atoms, 108 k-points): 5.2 min on 16 vCPUs (AMD EPYC).", "Together these used 2.5 vCPU-hours."]}}